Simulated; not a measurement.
{"formula": "Dy7Co4InGe12", "space_group": "P4/m", "property": "orbital make-up of the electronic states", "method": {"name": "r²SCAN, with Löwdin's projections of the states", "program": "our DFT code", "known_error": "In our tests on 61 crystals, our DFT code and VASP agreed within 0.05 eV on a centre and 1 point on a share nine times in ten, but another choice of orbitals often changes a share by 10 to 60% of itself, and typically moves a centre by 0.1 eV, or by 0.3 for an early metal's d and 0.7 for a metal's p."}, "notes": ["Our DFT code projects the states on free atoms' orbitals, made orthogonal by Löwdin's method, and our own script averages over energy, so counts and shares are approximate.", "A shell's centre is the mean energy of the middle 80% of its filled states, over all its element's atoms, and its marks are the means around their 10% and 90% points. Its count includes its share of the bonds, so a formally empty shell has one too.", "Energies are from the Fermi level, and states are counted down to −12 eV, or −17 for Dy 5d, In 5s, In 5p, Ge 4s and Ge 4p. A shell may have gaps between its marks, so its centre is a mean and needn't be a level. Weight in a distant band can pull a mark far out, and the centre too.", "Densities of states are of both spins, and are converged to about 5%, except beside narrow peaks and in dips. Those at the Fermi level are averaged over about 0.1 eV, so beside a steep edge they take in its tail.", "The rest of the states lies in shells that aren't named, such as most elements' outer s, or in no orbital, as between the atoms. Most metals' empty p shells aren't projected on, so their neighbours' counts and shares take in part of that weight.", "The d shell of Dy is wide enough to take in part of the neighbours' states, so its weight in the filled states and at the Fermi level can be too high.", "These states are calculated without spin–orbit coupling, which would split In 5p.", "The remaining notes are on the crystal's structure and ground state.", "Dy is calculated as trivalent, with its 4f electrons held in the core, so their moment and levels are left out. Its PAW file is pslibrary's, regenerated with an added f projector that was set by agreement with VASP."], "structure": {"cell": {"a": 10.315, "c": 4.167}, "sites": [["Dy", "1a", 0, 0, 0], ["Dy", "2f", 0, 0.5, 0.5], ["Dy", "4k", 0.3211, 0.3255, 0.5], ["Co", "4j", 0.1176, 0.7231, 0], ["In", "1c", 0.5, 0.5, 0], ["Ge", "4j", 0.1122, 0.2868, 0], ["Ge", "4j", 0.2124, 0.5152, 0], ["Ge", "4k", 0.0639, 0.8032, 0.5]], "relaxed_in": "r²SCAN", "starting_structure": "a measured one from the Crystallography Open Database"}, "values": {"filled_shells": {"Dy 5d": {"electrons_per_atom": 2.3, "centre_eV": -2.82, "lower_mark_eV": -8.5, "upper_mark_eV": -0.4}, "Co 3d": {"electrons_per_atom": 8.0, "centre_eV": -1.75, "lower_mark_eV": -3.4, "upper_mark_eV": -0.5}, "In 5s": {"electrons_per_atom": 1.1, "centre_eV": -6.13, "lower_mark_eV": -9.1, "upper_mark_eV": -2.9}, "In 5p": {"electrons_per_atom": 2.1, "centre_eV": -2.99, "lower_mark_eV": -8.4, "upper_mark_eV": -0.9}, "Ge 4s": {"electrons_per_atom": 1.4, "centre_eV": -8.83, "lower_mark_eV": -11.0, "upper_mark_eV": -4.5}, "Ge 4p": {"electrons_per_atom": 2.8, "centre_eV": -3.19, "lower_mark_eV": -7.0, "upper_mark_eV": -1.0}}, "states_at_the_fermi_level_per_eV_per_atom": 0.42, "mean_states_per_eV_per_atom_in_ranges_from_the_fermi_level": {"−1.5 to 0 eV": 0.68, "−0.3 to 0 eV": 0.51, "0 to 0.3 eV": 0.34, "0 to 1.5 eV": 0.36}, "shares_at_the_fermi_level_percent": {"Co 3d": 35, "Dy 5d": 30, "Ge 4p": 25, "Ge 4s": 4, "In 5p": 1, "the rest": 4}, "states_at_the_fermi_level_per_eV_per_atom_of_its_element": {"Dy 5d": 0.44, "Co 3d": 0.89, "In 5s": 0.015, "In 5p": 0.13, "Ge 4s": 0.032, "Ge 4p": 0.21}}, "ground_state": {"method": "r²SCAN", "program": "our DFT code", "energy_above_hull_meV_per_atom": 0, "magnetic_order_without_4f_moments": "none"}, "notes_on_the_results": {"notes": ["Within 1.5 eV of the Fermi level the density of states, per eV and atom and averaged over about 0.1 eV, is highest (0.91) at the lower end of that range. Within 1.5 eV of the Fermi level it is lowest (0.22) at +0.40 eV."]}, "run_times": {"this_property": ["Our DFT code, r²SCAN single point with density of states (24 atoms, 144 k-points, 784-point k-mesh for the density of states): 2.7 min on 16 vCPUs (Intel Xeon)."]}}